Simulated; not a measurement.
{"formula": "Ba2Mg3F10", "space_group": "C2/m", "property": "electric field gradients and quadrupole couplings", "method": {"name": "r²SCAN", "program": "dft", "known_error": "In our tests on 74 crystals, 83 quadrupole couplings of various elements lay typically 10% from the measured ones, and within 25% four times in five, though small ones can be far off."}, "notes": ["The gradients are for atoms at rest. Vzz is the tensor's principal value of largest size. A coupling is the size of eQVzz/h, for the isotope's tabulated quadrupole moment Q (Stone, IAEA, INDC(NDS)-0833, 2021). A site's number counts its element's sites in the structure's order.", "The remaining notes are on the crystal's structure and ground state.", "The gap of a halide in r²SCAN is typically 25 to 35% too narrow, by our tests."], "caution": "Some of these results are doubtful; see the notes after them.", "structure": {"cell": {"a": 18.487, "b": 5.931, "c": 7.783, "beta": 112}, "sites": [["Ba", "4i", 0.1143, 0, 0.7203], ["Ba", "4i", 0.2172, 0, 0.3154], ["Mg", "4g", 0, 0.2465, 0], ["Mg", "4i", 0.3227, 0, 0.984], ["Mg", "4i", 0.4262, 0, 0.5456], ["F", "4e", 0.25, 0.25, 0], ["F", "4h", 0, 0.2805, 0.5], ["F", "4i", 0.0168, 0, 0.1801], ["F", "4i", 0.2634, 0, 0.7195], ["F", "4i", 0.3664, 0, 0.2566], ["F", "4i", 0.4781, 0, 0.8179], ["F", "8j", 0.1107, 0.2473, 0.0263], ["F", "8j", 0.148, 0.262, 0.4736]], "relaxed_in": "r²SCAN", "starting_structure": "a calculated one from the Materials Project"}, "values": {"sites": {"Ba1": {"Vzz_1e21_V_per_m2": -7.74, "asymmetry": 0.3, "isotope": "137Ba", "quadrupole_coupling_size_MHz": 44.2, "highest_NQR_line_MHz": 22.4}, "Ba2": {"Vzz_1e21_V_per_m2": -2.62, "asymmetry": 1.0, "isotope": "137Ba", "quadrupole_coupling_size_MHz": 14.9, "highest_NQR_line_MHz": 8.62}, "Mg1": {"Vzz_1e21_V_per_m2": 0.45, "asymmetry": 0.61, "Vzz_axis": "at 51° to its shortest bond (to F)", "isotope": "25Mg", "quadrupole_coupling_size_MHz": 2.15, "highest_NQR_line_MHz": 0.607}, "Mg2": {"Vzz_1e21_V_per_m2": 0.94, "asymmetry": 0.94, "Vzz_axis": "at 89° to its shortest bond (to F)", "isotope": "25Mg", "quadrupole_coupling_size_MHz": 4.53, "highest_NQR_line_MHz": 1.21}, "Mg3": {"Vzz_1e21_V_per_m2": 0.82, "asymmetry": 0.21, "Vzz_axis": "towards a neighbouring F", "isotope": "25Mg", "quadrupole_coupling_size_MHz": 3.96, "highest_NQR_line_MHz": 1.18}, "F1": {"Vzz_1e21_V_per_m2": 3.42, "asymmetry": 0.28}, "F2": {"Vzz_1e21_V_per_m2": -2.35, "asymmetry": 0.4}, "F3": {"Vzz_1e21_V_per_m2": -2.26, "asymmetry": 0.59}, "F4": {"Vzz_1e21_V_per_m2": 1.82, "asymmetry": 0.83}, "F5": {"Vzz_1e21_V_per_m2": 3.48, "asymmetry": 0.49}, "F6": {"Vzz_1e21_V_per_m2": -4.57, "asymmetry": 0.56}, "F7": {"Vzz_1e21_V_per_m2": 2.39, "asymmetry": 0.56}, "F8": {"Vzz_1e21_V_per_m2": 2.18, "asymmetry": 0.52}}}, "ground_state": {"method": "r²SCAN", "program": "dft", "energy_above_hull_meV_per_atom": 0, "magnetic_order": "none"}, "notes_on_the_results": {"notes": ["Where the asymmetry is near 1, Vzz's sign and axis say little."]}, "run_times": {"this_property": ["r²SCAN single point with electric field gradients (30 atoms, 120 k-points): 12 s on 16 vCPUs (AMD EPYC)."]}}